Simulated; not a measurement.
{"formula": "KYB12", "space_group": "Fm-3m", "property": "plasma frequency and Fermi velocity", "method": {"name": "r²SCAN", "program": "The DFT code and BoltzTraP2 26.3.1", "known_error": "In our tests on 28 metals, its plasma frequencies missed the measured ones by 13% in the median and were mostly too high, most of all in the magnets Fe and FeSn, at 1.7 and 2.6 times the measured."}, "notes": ["The sums over the Fermi surface are at 300 K, without spin–orbit coupling. The plasma frequency is Drude's, unscreened. All electrons are taken to have one mean free path λ, which isn't calculated. Correlations that make electrons heavier are left out."], "caution": "Some of these results are doubtful; see the notes after them.", "structure": {"cell": {"a": 8.295}, "sites": [["K", "4a", 0, 0, 0], ["Y", "4b", 0.5, 0.5, 0.5], ["B", "48g", 0.1011, 0.25, 0.25]], "relaxed_in": "r²SCAN", "starting_structure": "a calculated one from the Alexandria database"}, "values": {"plasma_frequency_eV": 1.6, "rms_fermi_velocity_1e5_m_per_s": 4.58, "resistivity_times_mean_free_path_1e-16_ohm_m2": 93.2}, "ground_state": {"method": "r²SCAN", "program": "dft", "energy_above_hull_meV_per_atom": 0, "magnetic_order": "none"}, "notes_on_the_results": {"notes": ["On their own k-mesh, these sums have 0.047 states per eV and atom at the Fermi level.", "A check of the slopes at some points suggests that the interpolation makes the plasma frequency about 4% too low.", "The remaining notes are on the crystal's structure and ground state.", "The ground state's bands, in r²SCAN, touch or overlap only slightly, and that functional can close a real gap."]}, "run_times": {"this_property": ["r²SCAN single point with band energies, 2 runs (14 atoms, 7×7×7 k-mesh): 4 s (bands at 29 k-points) and 5 s (bands at 56 k-points) on 4 vCPUs (AMD EPYC).", "r²SCAN single point with band energies, 21 runs (14 atoms, 7×7×7 k-mesh): from 4 s to 24 s (both of those: bands at 320 k-points) on 16 vCPUs, summing to 4.2 min.", "BoltzTraP2, band interpolation and Boltzmann transport, 6 runs (14 atoms, 4 bands): from 5 s (29 irreducible k-points) to 71 s (2,168 irreducible k-points) on 4 vCPUs (AMD EPYC), summing to 1.9 min.", "BoltzTraP2, band interpolation and Boltzmann transport, 2 runs (14 atoms, 4 bands): 6.8 min (5,984 irreducible k-points) and 44 min (16,767 irreducible k-points) on 32 vCPUs (AMD EPYC).", "Together these used 28 vCPU-hours."]}}